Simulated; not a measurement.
{"series": "Ti(CH2)(CH3)*, on the clean faces of conductors", "what_changes": "the face", "about": "These values are gathered from the members' own records, and the series may have further members that aren't given here. A pair of members is compared in the methods that have both. The methods disagree on it if two put it in opposite orders, each by more than any stated margin, and it's otherwise too close to tell if one is within that margin. Signs are counted likewise. A percentage is null where the mean size is within the margin. Agreement between methods doesn't show that they're right.", "quantities": [{"quantity": "the energy of Ti(solid) + 2 CH4(g) → Ti(CH2)(CH3)* + 1.5 H2(g), in eV", "methods_and_checks": ["Plane-wave PAW DFT. rev-vdW-DF2 made the structures and vibrations, from starts that learned potentials proposed, and r²SCAN+rVV10, optB88-vdW and RPBE are single points on those structures. optB88-vdW is close kin to rev-vdW-DF2, so their agreement shows little, and RPBE has no dispersion, so it binds large fragments too weakly. A star marks what is adsorbed. Each fragment is alone in its cell on a clean face, where a film that grows is crowded and rough. Energies are electronic, with no zero-point energy unless they say so. Against 9 binding energies of H, O and small molecules on Ru, Rh and Ir, derived from measurements, the mean absolute error was 0.33 eV (29% of the mean size) in rev-vdW-DF2, 0.49 (43%) in r²SCAN+rVV10, 0.33 (29%) in optB88-vdW and 0.29 (25%) in RPBE. In rev-vdW-DF2, all of them were too strong. RPBE's error is mostly that of NH₃ and two alkanes, which it binds too weakly or not at all. In rev-vdW-DF2, 7 differences between them of over 0.2 eV (0.61 on average) were 25% off, and 100% had the right sign. So rev-vdW-DF2 missed our pass mark (0.2 eV and 25%, with differences under 50% off and 85% right in sign). Trends between faces are barely tested. No measured case had a halogen, a precursor or a large ligand, or was on Mo or a compound. In all 26 whole reactions that were checked against tabulated enthalpies (of metal halides, carbonyls and RuO₄), all four methods put the way from the gaseous precursor to the film too far uphill, by a mean 1.6 to 1.9 eV a molecule (47% to 57% of the mean size). Their spread doesn't show this error, and how it's shared among the steps is unknown."], "members": [{"member": "Al₃Ti(110)", "note": "It has a moment in r²SCAN+rVV10 that differs from rev-vdW-DF2's by over 2 μB, so that energy may include the slab's own magnetism.", "rev-vdW-DF2": 0.98, "r²SCAN+rVV10": 0.81, "optB88-vdW": 0.95, "RPBE": 1.63}, {"member": "C49-TiSi₂(021)", "rev-vdW-DF2": 0.19, "r²SCAN+rVV10": 0.02, "optB88-vdW": 0.21, "RPBE": 0.95}, {"member": "C54-TiSi₂(111)", "rev-vdW-DF2": 0.77, "r²SCAN+rVV10": 0.77, "optB88-vdW": 0.78, "RPBE": 1.54}, {"member": "C54-TiSi₂(131)", "rev-vdW-DF2": 0.02, "r²SCAN+rVV10": -0.09, "optB88-vdW": -0.05, "RPBE": 0.79}, {"member": "TiN(100)", "rev-vdW-DF2": 1.82, "r²SCAN+rVV10": 1.67, "optB88-vdW": 1.65, "RPBE": 2.78}, {"member": "TiSi(210)", "rev-vdW-DF2": 0.99, "r²SCAN+rVV10": 1.06, "optB88-vdW": 1.03, "RPBE": 1.94}, {"member": "Ti₅Si₃(0001)", "note": "It has no spin in r²SCAN+rVV10, which would make the slab a stronger magnet. Its energy includes rev-vdW-DF2's change with spin less the clean slab's, of -0.02 eV. It had the program's warning on its electronic state: changed order, unconfirmed state. In DFT 1 of its 5 starts didn't stay whole, and the lowest of those became Ti(CH3)* + CH2*, so this minimum may be a high and short-lived one, whose energy is no guide to how strongly the face binds it.", "rev-vdW-DF2": 0.05, "r²SCAN+rVV10": 0.04, "optB88-vdW": 0.12, "RPBE": 0.98}], "agreement": {"margin": 0.05, "all methods but RPBE": {"on_each_member's_sign": {"agree": 4, "disagree": 0, "too_close_to_tell": 3}, "on_each_pair's_order": {"agree": 17, "disagree": 0, "too_close_to_tell": 4}}, "all methods": {"on_each_member's_sign": {"agree": 4, "disagree": 1, "too_close_to_tell": 2}, "on_each_pair's_order": {"agree": 17, "disagree": 0, "too_close_to_tell": 4}}, "r²SCAN+rVV10 against rev-vdW-DF2": {"on_each_member's_sign": {"agree": 4, "disagree": 0, "too_close_to_tell": 3}, "on_each_pair's_order": {"agree": 17, "disagree": 0, "too_close_to_tell": 4}, "mean_difference": -0.0771, "mean_absolute_difference_as_percent_of_the_mean_size": 14.1, "mean_absolute_difference_in_changes_between_members_as_percent_of_their_mean_size": 14.9}, "optB88-vdW against rev-vdW-DF2": {"on_each_member's_sign": {"agree": 5, "disagree": 0, "too_close_to_tell": 2}, "on_each_pair's_order": {"agree": 19, "disagree": 0, "too_close_to_tell": 2}, "mean_difference": -0.0186, "mean_absolute_difference_as_percent_of_the_mean_size": 8.5, "mean_absolute_difference_in_changes_between_members_as_percent_of_their_mean_size": 12.3}, "RPBE against rev-vdW-DF2": {"on_each_member's_sign": {"agree": 5, "disagree": 0, "too_close_to_tell": 2}, "on_each_pair's_order": {"agree": 18, "disagree": 0, "too_close_to_tell": 3}, "mean_difference": 0.827, "mean_absolute_difference_as_percent_of_the_mean_size": 120.1, "mean_absolute_difference_in_changes_between_members_as_percent_of_their_mean_size": 18.2}}}]}